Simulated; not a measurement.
{"step": "C2H5* → CH3CH* + H*", "face": "Ru(10-11)", "about": "Part of a network of reactions for the thermal atomic layer deposition of Ru on itself. The slab was cut from the crystal at rev-vdW-DF2's lattice (a = 2.711, c = 4.276 Å), and is 6.5 Å thick, with its lowest 50% of atoms held. In rev-vdW-DF2 its surface energy is 10% above that of the lowest face that was tried, (0001). In rev-vdW-DF2's tests of this slab with Cl, CO and an adatom, a finer k-mesh than the energies' moved an energy of adsorption by up to 0.02 eV (1.0%), a wider cell (where the site was the same) by 0.008 eV (0.4%), and more held layers by 0.09 eV (4.8%), where the percentages are of those energies' mean size.", "method": "Plane-wave PAW DFT in our DFT code. rev-vdW-DF2 made the structures and vibrations, from starts that learned potentials proposed, and r²SCAN+rVV10, optB88-vdW and RPBE are single points on those structures. optB88-vdW is close kin to rev-vdW-DF2, so their agreement shows little, and RPBE has no dispersion, so it binds large fragments too weakly. A star marks what is adsorbed. Each fragment is alone in its cell on a clean face, where a film that grows is crowded and rough. Energies are electronic, with no zero-point energy unless they say so. The slab is Ru56, with its lowest 28 atoms held, in a cell of 0.93 nm² by 22.5 Å, with a dipole correction. Its k-mesh is 2×2 shifted for structures and 3×3 for energies, which are extrapolated from a Gaussian smearing of 0.2 eV. Each energy had a search for lower electronic states. rev-vdW-DF2's also tested for a magnet, and the other methods have spin only where it found one. Wavenumbers are with the slab held still, so by the reduced mass the stretch of a bond to one of its atoms is too low, by up to about half where that atom is much the lighter. Reactants and products are each at their lowest found, and apart, from runs that aren't among those timed here. Atoms count as bonded within 1.22 times the sum of their covalent radii plus 0.1 Å, and hollows of different stacking aren't told apart.", "search": "The learned potential PET-MAD began 18 scans and 40 guesses with the bonds half made, and refined the lowest, which it also tried at 24 other places. Another learned potential climbed from 32 copies of the lowest tops. DFT tried 4 of the lowest paths, and a lower one may exist. Moves between sites and conformers are taken to be faster than the step. One calculator jumped between all these structures, which is the likely cause of any warning on its trajectory's energy.", "known_errors": ["Against 15 barriers of small molecules on Ru, Rh, Ir and NiAl, derived from measurements (three are those of functionals that match molecular beams, one of them RPBE), the mean absolute error was 0.41 eV (46% of the mean size) in rev-vdW-DF2, 0.50 (55%) in r²SCAN+rVV10, 0.35 (39%) in optB88-vdW and 0.16 (18%) in RPBE. On average rev-vdW-DF2 put the 7 from the gas 0.56 eV (77%) too low, the 5 splittings on the surface 0.29 eV (31%) too low and the 3 recombinations 0.28 eV (22%) too high. In rev-vdW-DF2, 29 differences between them of over 0.2 eV (0.87 on average) were 58% off, and 86% had the right sign. So rev-vdW-DF2 missed our pass mark (0.2 eV and 25%, with differences under 50% off and 85% right in sign). RPBE met it. Trends between faces are barely tested. No measured case had a halogen, a precursor or a large ligand, or was on Mo or a silicide.", "A random 162 steps were searched again on PET-MAD alone, about three times as hard and from another seed. In rev-vdW-DF2 its top was over 0.1 eV lower (about 14% of a typical barrier) in 24, and that much higher in 11. Only 10 of the lower ones were converged saddles that lead to the products, and those were at most 0.5 eV lower.", "As a test of the program alone, VASP made r²SCAN+rVV10 single points on the same structures for 1099 steps of smaller fragments without spin. Its barriers differed from our DFT code's by a mean 0.004 eV (0.6% of their mean size), and by at most 0.03."], "outcome": "The top is a saddle that was converged on DFT's forces, with a negative curvature along its mode. DFT relaxations from its two sides gave the structures before and after it. Those could stop at 0.05 eV/Å, so either may be a shelf and no true minimum.", "top_above_the_reactants_eV": {"rev-vdW-DF2": 0.26, "r²SCAN+rVV10": 0.27, "optB88-vdW": 0.32, "RPBE": 0.28, "range": "0.06 eV, 21% of their mean size (0.06 eV without RPBE)"}, "reaction_energy_eV": {"rev-vdW-DF2": -0.51, "r²SCAN+rVV10": -0.56, "optB88-vdW": -0.43, "RPBE": -0.5, "range": "0.13 eV, 26% of their mean size (0.13 eV without RPBE)", "signs": "agree"}, "rates": {"about": "By transition-state theory, at kT/h over the highest in free energy of the top and the two sides, with no tunnelling, diffusion or count of equivalent paths. Where two fragments meet, a constant is per site, and is to be multiplied by both coverages. The adsorbate's atoms vibrate harmonically on a rigid slab, with imaginary modes and those under 50 cm⁻¹ raised to that, which understates the entropy of what is loosely bound.", "°C": [200, 300, 400], "forward": {"rev-vdW-DF2_zero_point_change_to_the_top_eV": -0.13, "rev-vdW-DF2_prefactor_over_the_top_at_300_°C_per_s": "6.7e+12", "log10_rate_constant_per_s": {"rev-vdW-DF2": [11.4, 11.7, 11.9], "r²SCAN+rVV10": [11.3, 11.6, 11.9], "optB88-vdW": [10.8, 11.2, 11.5], "RPBE": [11.2, 11.5, 11.8], "range": [0.6, 0.5, 0.4], "range_without_RPBE": [0.6, 0.5, 0.4]}}, "backward": {"rev-vdW-DF2_zero_point_change_to_the_top_eV": 0.01, "rev-vdW-DF2_prefactor_over_the_top_at_300_°C_per_s": "8.7e+12", "log10_rate_constant_per_s": {"rev-vdW-DF2": [4.6, 6.1, 7.1], "r²SCAN+rVV10": [3.9, 5.5, 6.7], "optB88-vdW": [4.8, 6.2, 7.3], "RPBE": [4.5, 6.0, 7.0], "range": [0.9, 0.7, 0.6], "range_without_RPBE": [0.9, 0.7, 0.6]}}}, "in_rev-vdW-DF2": {"apart": {"C2H5*": "C to 3 Ru; H to 1 Ru (×2)", "CH3CH*": "C to 3 Ru; H to 1 Ru", "H*": "H to 3 Ru"}, "along_the_path": {"before": {"eV_against_the_top_on_the_structures_mesh": -0.2, "parting_C1–H3_Å": 1.17, "bonded": "C to 3 Ru; H to 1 Ru (×2)"}, "top": {"eV_against_the_top_on_the_structures_mesh": 0.0, "parting_C1–H3_Å": 1.56, "bonded": "C to 3 Ru; H to 1 Ru (×2)"}, "after": {"eV_against_the_top_on_the_structures_mesh": -0.64, "parting_C1–H3_Å": 2.59, "bonded": "C to 3 Ru; H to 1 Ru; H to 2 Ru"}}, "at_the_top": {"bonds_to_the_slab_Å": {"C1–Ru(s)": [2.09, 2.14, 2.28], "H2–Ru(s)": [1.84], "H3–Ru(s)": [1.67]}, "own_bonds_Å": {"C1–H2": 1.2, "C1–C4": 1.53, "C4–H5": 1.1, "C4–H6": 1.1, "C4–H7": 1.1}, "bader_charge_e": -0.33, "bader_charges_e": {"C1": -0.37, "H2": -0.03, "H3": -0.05, "C4": 0.04, "H5": 0.03, "H6": 0.03, "H7": 0.01}, "work_function_eV": {"clean": 5.2, "with_it": 4.63}, "d_band_centre_of_the_bonded_atoms_when_clean_eV": -1.38, "largest_move_of_a_slab_atom_Å": 0.07, "wavenumbers_cm-1": "797i 109 143 197 263 316 453 460 791 977 987 1012 1342 1415 1420 1491 1857 1998 2916 2981 3017", "structure_Å": "C1 0.00 0.00 1.47; H2 0.41 1.09 1.75; H3 -1.50 0.41 1.41; C4 -0.08 -0.64 2.85; H5 -0.64 -1.58 2.81; H6 0.94 -0.86 3.22; H7 -0.56 0.03 3.59; Ru(s) -1.31 0.12 -0.22; Ru(s) 0.92 -1.23 0.05; Ru(s) 0.95 1.49 0.03"}}, "run_times": ["a search for a fragment's poses with the learned potential PET-MAD (63 atoms): 235 s on 16 vCPUs (Intel Xeon).", "a search for a step's saddles with the learned potential PET-MAD (63 atoms): 551 s on 16 vCPUs (Intel Xeon).", "rev-vdW-DF2 search for a saddle and its ends in our DFT code, with the learned potential PET-MAD choosing the steps, 2 runs (63 atoms): 313 to 631 s each on 16 vCPUs (Intel Xeon).", "rev-vdW-DF2 relaxation of a slab in our DFT code (56 atoms): 27 s on 16 vCPUs (AMD EPYC).", "rev-vdW-DF2 single point on a slab in our DFT code, with a search for lower electronic states, 3 runs (56 to 63 atoms): 19 to 223 s each on 16 vCPUs (AMD EPYC).", "r²SCAN+rVV10 single point on a slab in our DFT code, with a search for lower electronic states, 2 runs (56 to 63 atoms): 117 to 134 s each on 16 vCPUs (AMD EPYC).", "optB88-vdW single point on a slab in our DFT code, with a search for lower electronic states, 2 runs (56 to 63 atoms): 45 to 47 s each on 16 vCPUs (AMD EPYC, Intel Xeon).", "RPBE single point on a slab in our DFT code, with a search for lower electronic states, 2 runs (56 to 63 atoms): 65 to 112 s each on 16 vCPUs (Intel Xeon).", "searches for saddles and their ends with a learned potential, and not DFT (63 atoms): 12 s on one shared H100.", "rev-vdW-DF2 force constants of an adsorbate by finite differences in our DFT code, 2 runs (63 atoms): 247 to 583 s each on 16 vCPUs (AMD EPYC, Intel Xeon)."]}